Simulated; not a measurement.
{"formula": "BaPdPt2In4", "space_group": "R-3m", "property": "electric field gradients and quadrupole couplings", "method": {"name": "r²SCAN", "program": "our DFT code", "known_error": "These runs use's own PAW data, which differ from the ground state's."}, "notes": ["The gradients are for atoms at rest. Vzz is the tensor's principal value of largest size. A coupling is the size of eQVzz/h, for the isotope's tabulated quadrupole moment Q (Stone, IAEA, INDC(NDS)-0833, 2021). A site's number counts its element's sites in the structure's order.", "Spin–orbit coupling is left out, which can move the gradients at and beside Pt and In. In our tests it moved some heavy elements' by next to nothing, and Bi's in Bi₂Se₃ by over half.", "We haven't compared a gradient at Pt with measurement, so the known error doesn't cover it."], "caution": "Some of these results are doubtful; see the notes after them.", "values": {"sites": {"Ba": {"Vzz_1e21_V_per_m2": 1.38, "asymmetry": 0.0, "isotope": "137Ba", "quadrupole_coupling_size_MHz": 7.9, "highest_NQR_line_MHz": 3.95}, "Pd": {"Vzz_1e21_V_per_m2": -0.16, "asymmetry": 0.0, "isotope": "105Pd", "quadrupole_coupling_size_MHz": 2.54, "highest_NQR_line_MHz": 0.761}, "Pt": {"Vzz_1e21_V_per_m2": 2.5, "asymmetry": 0.0, "Vzz_axis": "along c (towards a neighbouring In)"}, "In1": {"Vzz_1e21_V_per_m2": 9.2, "asymmetry": 0.0, "isotope": "115In", "quadrupole_coupling_size_MHz": 172, "highest_NQR_line_MHz": 28.6}, "In2": {"Vzz_1e21_V_per_m2": -4.7, "asymmetry": 0.0, "isotope": "115In", "quadrupole_coupling_size_MHz": 87.7, "highest_NQR_line_MHz": 14.6}}}, "structure": {"cell": {"a": 4.585, "c": 30.84}, "sites": [["Ba", "3a", 0, 0, 0], ["Pd", "3b", 0, 0, 0.5], ["Pt", "6c", 0, 0, 0.2274], ["In", "6c", 0, 0, 0.1345], ["In", "6c", 0, 0, 0.4083]], "relaxed_in": "r²SCAN", "starting_structure": "a calculated one from the Alexandria database"}, "ground_state": {"method": "r²SCAN", "program": "our DFT code", "energy_above_hull_meV_per_atom": 75, "magnetic_order": "none"}, "notes_on_the_results": {"notes": ["At Pt, a coarser mesh of k-points changes the gradient by 5%.", "By Löwdin's projections in our DFT code, Pt's d orbitals hold 9.13 electrons, and dxy + dx²−y² − (dxz + dyz)/2 − dz² is −0.05, with z along the axis of Vzz. These counts move charge from anions to cations, so they compare only between sites with like neighbours, and to about 0.03 electron. A positive imbalance makes Vzz more positive, but uneven p orbitals, which aren't counted, often outweigh it.", "The gradient at Pd and Pt is what is left of large parts that cancel. In our repeats of gradients over 0.3 × 10²¹ V/m² that passed our other checks, our DFT code's and VASP's sizes differed by over a quarter at 3 of 36 sites of Pd.", "At Ba, Pd, In1 and In2, a coarser mesh of k-points may change the gradient by up to a quarter, or by 0.04 × 10²¹ V/m² where it is small."]}, "run_times": {"this_property": ["Our DFT code, r²SCAN single point with electric field gradients (8 atoms, 2,700 k-points): 2.2 min on 4 vCPUs (Intel Xeon).", "Our DFT code, r²SCAN single point with electric field gradients on a coarser k-mesh as a check (8 atoms, 1,323 k-points): 29 s on 4 vCPUs (Intel Xeon).", "Our DFT code, r²SCAN single point (8 atoms, 578 k-points): 34 s on 4 vCPUs (AMD EPYC).", "Together these used 13 vCPU-minutes."]}}